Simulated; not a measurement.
{"formula": "LaRuIr2Al4", "space_group": "R-3m", "property": "Bader charges", "method": {"name": "r²SCAN, with Bader's analysis of the density", "program": "our DFT code", "known_error": "In our tests on over 100 crystals, our DFT code's and VASP's mean charges of an element differed by 0.01 e in the median, and by about 0.3 e at most, in perchlorates, where our DFT code's match a calculation with all the electrons."}, "notes": ["Sites are numbered by element in the order of the structure's list, and are given only where an element's atoms differ by 0.05 e or more.", "A Bader charge is not an oxidation state: in a salt it's usually smaller, and in an alloy it also counts how the atoms share the space.", "Our own script averages the atoms' charges, and gives any maximum of the density on a bond between two like atoms of a non-metal or metalloid to those atoms.", "Electrons between the atoms, as in an electride, count as an atom's unless the density has a maximum there.", "The values leave out spin–orbit coupling."], "values": {"mean_charges_e": {"La": 1.45, "Ru": -1.99, "Ir": -3.29, "Al": 1.78}, "charges_of_unlike_sites_e": {"Al1": 2.1, "Al2": 1.46}, "mean_basin_volumes_Å3": {"La": 23.8, "Ru": 20.9, "Ir": 31.7, "Al": 7.7}}, "structure": {"cell": {"a": 4.216, "c": 27.055}, "sites": [["La", "3a", 0, 0, 0], ["Ru", "3b", 0, 0, 0.5], ["Ir", "6c", 0, 0, 0.2339], ["Al", "6c", 0, 0, 0.135], ["Al", "6c", 0, 0, 0.4102]], "relaxed_in": "r²SCAN", "starting_structure": "a calculated one from the Alexandria database"}, "ground_state": {"method": "r²SCAN", "program": "our DFT code", "energy_above_hull_meV_per_atom": 63, "magnetic_order": "none"}, "run_times": {"this_property": ["Our DFT code, r²SCAN single point with Bader charges (8 atoms, 722 k-points): 30 s on 4 vCPUs (AMD EPYC)."]}}